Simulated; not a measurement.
{"what": "The least recoil energy that knocks F off a surface, as in sputtering and in the ion step of plasma atomic layer etching", "surface": "Si(111), with one H on each top Si atom, then modified (H replaced by F: 3 in the cell, or 2.6 per nm²)", "kick": "It's given to the F atom, along the outward normal.", "series": "Other records change the material, its ending, the modifier, its coverage, the kicked atoms or the angle.", "method": "Born–Oppenheimer molecular dynamics in plane-wave PAW DFT, with r²SCAN in VASP, a cutoff of 400 eV and no dipole correction. It has a shifted 2×2 mesh, Gaussian smearing of 0.08 eV, whose free energy it follows, and the PAW files F, H and Si.", "search": "The kicked atoms are given one common velocity, and the rest start still, at 0 K. Velocity Verlet moves them on VASP's forces, with no thermostat and a time step that keeps each move under about 0.1 Å. As bonds stretch, the electrons are solved again from spin-polarised starts, and a lower state is taken. A trial near the threshold then goes back to about where that state became the lower. The energy that it still gains is added to the outward motion of the kicked atoms and their ligands. A trial ends once the leading atom has turned back, or has come clear, with whatever it carries, by 2.5 Å more than the covalent radii's sum and at least 4 Å, or by 0.8 Å less once it's over the whole slab and pulled by under 0.2 eV/Å. One that does neither in 1.6 ps or 700 steps, or that nears the slab's next image, counts as not leaving. One that is clear counts as leaving if it has energy to spare. That is its kinetic energy along the normal, less the binding that remains and the numerical drift of the total energy, of which a hot molecule, or one with atoms that weren't kicked, is charged only its rise's share. The binding comes from the slab and the fragment calculated apart, each neutral and as it stands. Kicks are tried until one that takes it off and one that doesn't lie within 6%. That assumes that a stronger kick never does less, which can fail where the atom runs into others or can take them with it. Where that seemed likely, a weaker kick was tried too.", "limits": "This is one site and one direction, and counts only the first flight. What leaves is taken to be neutral, and the electrons stay in their lowest state that was found. Their total spin is free to change, which a real flight may be too quick for, and would then cost more. There are no vibrations, which would spread the threshold, and no spin–orbit coupling, which would lower it for a heavy open-shell atom. It isn't the ion energy at which sputtering begins, since an ion passes on only part of its energy, and that has to be turned outwards.", "check_against_measurements": "Three thresholds in r²SCAN were checked against electron-beam damage. A threshold's largest part is the energy to free an atom, which was checked by 24 elements' cohesive energies, without zero-point or spin–orbit terms. In r²SCAN those are a mean of 0.36 eV (6%) off, and the differences between elements 0.51 eV (25%), of which 94% have the right sign. The three thresholds meet the marks that were set beforehand, but those differences miss theirs, of 20%, so a comparison between elemental solids is rough. Its bonds to other elements weren't checked.", "slab": "F₃H₁₅Si₅₄, over 115 Å². The slab was cut from the bulk crystal, with 3 bilayers and an H-capped back. The lowest bilayer and its H are held. The modified layer is the lowest, in r²SCAN+rVV10 in our DFT code, of those that learned potentials proposed after 7,009 trial structures. A plasma leaves a layer that is less ordered, and often thicker. Its lattice is r²SCAN+rVV10's, from our DFT code. Its free atoms were relaxed in r²SCAN in VASP, to a largest force of 0.03 eV/Å.", "threshold_in_r²SCAN": {"eV": 6.53, "between_eV": [6.312, 6.659], "found": "where the spare energy vanishes, by interpolation", "the_F_leaves_just_above_it_as": "F", "ratio_to_the_frozen_removal_energy": 1.12}, "the_kicked_atoms": {"about": "In r²SCAN, before the kick. Bonds are judged by distance, up to 1.25 times the covalent radii's sum, but none is counted between a compound's cations, and only one for an H on a non-metal. Bader's charges scatter by about 0.1 e between like atoms, and divide a bond between the host's own atoms unreliably.", "kicked_mass_Da": 19.0, "depth_of_the_F_under_the_highest_atom_Å": 0.0, "bonds_to_the_rest_Å": {"F–Si": [1.62]}, "Bader_charges_e": {"the_kicked_F": -0.86, "mean_of_the_atoms_that_hold_it": {"Si": 0.68}}, "the_slab's_gap_on_these_k_points_eV": 1.42}, "frozen_removal_energy": {"about": "The energy to take the kicked atoms far away with every atom frozen, theirs and the slab's, as single points on the r²SCAN structure. The slab and the free atoms are each neutral, and each the lowest that a few starting spins led to. The other methods start from r²SCAN's electronic states, and only rVV10 has long-range dispersion. Nothing relaxes, so it's more than a desorption energy.", "eV": {"r²SCAN": 5.81, "r²SCAN+rVV10": 5.85, "PBEsol": 6.17, "RPBE": 5.58, "HSE06": 5.69}, "the_methods": "agree that it costs energy", "spread_eV": 0.59, "spread_%_of_r²SCAN's": 10.1, "moments_in_r²SCAN_μB": {"free F": 1, "the slab that is left": 1.0}}, "trials_in_r²SCAN": [{"kick_eV": 6.312, "outcome": "F comes clear, but would fall back", "after_fs": 82, "steps_calculated": 58, "highest_rise_Å": 2.99, "kinetic_energy_along_the_normal_eV": 0.36, "binding_that_remains_eV": 0.64, "spare_eV": -0.28, "gained_by_changes_of_spin_state_eV": 0.04, "drift_of_the_total_energy_%_of_the_kick": -0.1}, {"kick_eV": 6.659, "outcome": "F leaves", "after_fs": 68, "steps_calculated": 51, "highest_rise_Å": 3.0, "kinetic_energy_along_the_normal_eV": 0.8, "binding_that_remains_eV": 0.63, "spare_eV": 0.17, "gained_by_changes_of_spin_state_eV": 0.02, "drift_of_the_total_energy_%_of_the_kick": 0.0}, {"kick_eV": 8.433, "outcome": "F leaves", "after_fs": 45, "steps_calculated": 34, "highest_rise_Å": 2.95, "kinetic_energy_along_the_normal_eV": 2.79, "binding_that_remains_eV": 0.61, "spare_eV": 2.19, "gained_by_changes_of_spin_state_eV": 0.07, "drift_of_the_total_energy_%_of_the_kick": -0.1}], "the_slowest_flight_that_left": {"about": "In r²SCAN, after the kick of 6.659 eV. The rise, the kinetic energy and the pull are along the normal, for the centre of mass of the kicked atoms with any ligands that hung on them, less any that have broken away. Their moment is that within the PAW spheres, which hold only part of it.", "columns": ["fs", "rise_Å", "kinetic_energy_eV", "the_cell's_potential_energy_eV", "pull_back_eV_per_Å", "moment_μB"], "rows": [[6.87, 0.53, 5.0, 1.64, 3.96, 0.0], [15.18, 1.06, 3.16, 3.31, 2.95, 0.0], [24.18, 1.52, 2.01, 4.37, 2.13, 0.0], [36.18, 2.0, 1.32, 5.13, 1.02, 0.46], [51.18, 2.51, 0.98, 5.52, 0.42, 0.51], [67.68, 3.0, 0.8, 5.64, 0.26, 0.54]], "hardest_pull_eV_per_Å": 4.0, "at_a_rise_of_Å": 0.36, "as_F_comes_clear": {"angle_from_the_normal_deg": 0, "kinetic_energy_of_its_sideways_motion_eV": 0.0, "kinetic_energy_of_the_slab_eV": 0.22, "largest_move_of_an_atom_of_the_slab_Å": 0.45}}, "least_energy_of_a_particle_that_could_give_the_kick": {"about": "By the kinematics of one elastic head-on collision, from the r²SCAN threshold. They hold only for one direct hit from behind the atom, as by an electron that has crossed a thin foil, and aren't thresholds for a plasma's ions.", "an_ion_eV": {"He": 11.4, "Ne": 6.53, "Ar": 7.47, "Kr": 10.8, "Xe": 14.8}, "an_electron_keV": 53.7}, "tests_of_the_method": {"The frozen removal energy in r²SCAN on a Γ-centred 3×3 mesh": {"eV": 5.81, "difference_eV": 0.0, "difference_%": 0.0}}, "structure": {"about": "In Å, with atoms counted from 0.", "cell": [[11.531, 0.0, 0.0], [-5.766, 9.986, 0.0], [0.0, 0.0, 24.1]], "symbols": ["Si", "Si", "Si", "Si", "Si", "Si", "Si", "Si", "Si", "Si", "Si", "Si", "Si", "Si", "Si", "Si", "Si", "Si", "H", "H", "H", "H", "H", "H", "H", "H", "H", "Si", "Si", "Si", "Si", "Si", "Si", "Si", "Si", "Si", "Si", "Si", "Si", "H", "H", "F", "Si", "Si", "Si", "Si", "Si", "Si", "Si", "Si", "Si", "Si", "Si", "Si", "H", "F", "Si", "Si", "Si", "Si", "Si", "Si", "Si", "Si", "Si", "Si", "Si", "Si", "H", "F", "H", "H"], "positions": [[1.922, 7.767, 3.496], [5.766, 1.11, 3.496], [3.844, 4.438, 3.496], [5.766, 7.767, 3.496], [9.609, 1.11, 3.496], [7.687, 4.438, 3.496], [-1.922, 7.767, 3.496], [1.922, 1.11, 3.496], [0.0, 4.438, 3.496], [0.0, 6.658, 4.28], [3.844, 0.0, 4.28], [1.922, 3.329, 4.28], [3.844, 6.658, 4.28], [7.687, 0.0, 4.28], [5.766, 3.329, 4.28], [-3.844, 6.658, 4.28], [0.0, 0.0, 4.28], [-1.922, 3.329, 4.28], [1.922, 7.767, 2.0], [5.766, 1.11, 2.0], [3.844, 4.438, 2.0], [5.766, 7.767, 2.0], [9.609, 1.11, 2.0], [7.687, 4.438, 2.0], [-1.922, 7.767, 2.0], [1.922, 1.11, 2.0], [0.0, 4.438, 2.0], [3.843, 6.659, 6.629], [7.686, 0.002, 6.629], [5.764, 3.33, 6.629], [1.921, 5.551, 7.414], [0.001, 8.877, 7.414], [3.842, 2.22, 7.415], [5.757, 5.554, 9.768], [3.85, 8.883, 9.767], [7.686, 2.212, 9.768], [3.842, 4.44, 10.539], [1.921, 7.769, 10.501], [5.765, 1.111, 10.539], [5.765, 1.111, 12.03], [3.843, 4.44, 12.03], [1.921, 7.769, 12.126], [9.609, 3.33, 6.629], [13.452, -3.327, 6.629], [11.53, 0.001, 6.629], [7.687, 2.222, 7.415], [5.766, 5.548, 7.414], [9.608, -1.109, 7.414], [11.522, 2.226, 9.767], [9.616, 5.554, 9.767], [13.452, -1.117, 9.767], [9.608, 1.111, 10.539], [7.687, 4.44, 10.502], [11.53, -2.217, 10.539], [9.609, 1.111, 12.03], [7.686, 4.44, 12.126], [3.843, 0.001, 6.629], [7.686, -6.656, 6.629], [5.764, -3.328, 6.629], [1.921, -1.107, 7.415], [0.001, 2.22, 7.414], [3.842, -4.438, 7.414], [5.757, -1.103, 9.767], [3.85, 2.225, 9.768], [7.686, -4.445, 9.767], [3.843, -2.217, 10.539], [1.921, 1.111, 10.502], [5.765, -5.547, 10.539], [3.843, -2.217, 12.03], [1.921, 1.111, 12.126], [11.53, 4.44, 12.03], [5.764, 7.769, 12.03]], "held_atoms": [0, 1, 2, 3, 4, 5, 6, 7, 8, 9, 10, 11, 12, 13, 14, 15, 16, 17, 18, 19, 20, 21, 22, 23, 24, 25, 26], "kicked_atoms": [41], "direction_of_the_kick": [0, 0, 1], "moves_of_over_0.2_Å_by_the_end_of_the_trial_at_6.659_eV": {"Si 34": [-0.09, -0.06, 0.19], "Si 37": [0.0, 0.0, 0.45], "F 41": [0.01, 0.0, 3.0], "Si 62": [0.1, -0.06, 0.19], "Si 64": [0.0, 0.11, 0.19]}}, "run_times": ["r²SCAN relaxation in VASP (72 atoms): 400 s on 32 vCPUs (Intel Xeon).", "single point in VASP (r²SCAN), 7 runs (71 to 72 atoms): 159 to 554 s each on 32 vCPUs (AMD EPYC, Intel Xeon).", "single points of a free atom or molecule in VASP, in several spin states (r²SCAN) (1 atoms): 45 s on 16 vCPUs (AMD EPYC).", "a leg of a r²SCAN trajectory in VASP, 6 runs (72 atoms): 3,610 to 5,086 s each on 32 vCPUs (AMD EPYC, Intel Xeon).", "single points in VASP (r²SCAN, r²SCAN+rVV10, PBEsol, RPBE), 2 runs (71 to 72 atoms): 107 to 345 s each on 32 vCPUs (AMD EPYC).", "single points of a free atom or molecule in VASP, in several spin states (r²SCAN, r²SCAN+rVV10, PBEsol, RPBE) (1 atoms): 59 s on 16 vCPUs (AMD EPYC).", "r²SCAN single point in VASP, with Bader's charges by critic2 (72 atoms): 167 s on 32 vCPUs (Intel Xeon).", "single points in VASP (r²SCAN, HSE06), 2 runs (71 to 72 atoms): 731 to 1,371 s each on 32 vCPUs (AMD EPYC, Intel Xeon).", "single points of a free atom or molecule in VASP, in several spin states (r²SCAN, HSE06) (1 atoms): 47 s on 16 vCPUs (AMD EPYC)."]}